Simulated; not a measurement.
{"formula": "La2Ni3IrSi4", "space_group": "P4mm", "property": "electric field gradients and quadrupole couplings", "method": {"name": "r²SCAN", "program": "our DFT code", "known_error": "These runs use's own PAW data, which differ from the ground state's."}, "notes": ["The gradients are for atoms at rest. Vzz is the tensor's principal value of largest size. A coupling is the size of eQVzz/h, for the isotope's tabulated quadrupole moment Q (Stone, IAEA, INDC(NDS)-0833, 2021). A site's number counts its element's sites in the structure's order.", "Spin–orbit coupling is left out, which can move the gradients at and beside Ir. In our tests it moved some heavy elements' by next to nothing, and Bi's in Bi₂Se₃ by over half."], "caution": "Some of these results are doubtful; see the notes after them.", "values": {"sites": {"La1": {"Vzz_1e21_V_per_m2": 8.86, "asymmetry": 0.0, "isotope": "139La", "quadrupole_coupling_size_MHz": 44.1, "highest_NQR_line_MHz": 9.45}, "La2": {"Vzz_1e21_V_per_m2": 5.42, "asymmetry": 0.0, "isotope": "139La", "quadrupole_coupling_size_MHz": 27.0, "highest_NQR_line_MHz": 5.78}, "Ni1": {"Vzz_1e21_V_per_m2": -0.28, "asymmetry": 0.0, "isotope": "61Ni", "quadrupole_coupling_size_MHz": 1.1, "highest_NQR_line_MHz": 0.548}, "Ni2": {"Vzz_1e21_V_per_m2": 0.48, "asymmetry": 0.96, "isotope": "61Ni", "quadrupole_coupling_size_MHz": 1.89, "highest_NQR_line_MHz": 1.08}, "Ir": {"Vzz_1e21_V_per_m2": -4.85, "asymmetry": 0.0, "Vzz_axis": "along c (towards a neighbouring Si)", "isotope": "191Ir", "quadrupole_coupling_size_MHz": 95.7, "highest_NQR_line_MHz": 47.9}, "Si1": {"Vzz_1e21_V_per_m2": 0.61, "asymmetry": 0.0}, "Si2": {"Vzz_1e21_V_per_m2": 0.09, "asymmetry": 0.0}, "Si3": {"Vzz_1e21_V_per_m2": -3.28, "asymmetry": 0.3}}}, "structure": {"cell": {"a": 4.144, "c": 9.66}, "sites": [["La", "1a", 0, 0, 0], ["La", "1b", 0.5, 0.5, 0.4965], ["Ni", "1a", 0, 0, 0.6196], ["Ni", "2c", 0.5, 0, 0.2482], ["Ir", "1b", 0.5, 0.5, 0.8714], ["Si", "1a", 0, 0, 0.3665], ["Si", "1b", 0.5, 0.5, 0.1293], ["Si", "2c", 0.5, 0, 0.7383]], "relaxed_in": "r²SCAN", "starting_structure": "a calculated one, made by putting other elements into a structure from the Materials Project or the Crystallography Open Database and relaxing it with the learned potential PET-OMat"}, "ground_state": {"method": "r²SCAN", "program": "our DFT code", "energy_above_hull_meV_per_atom": 33, "magnetic_order": "none"}, "notes_on_the_results": {"notes": ["By Löwdin's projections in our DFT code, Ir's d orbitals hold 8.11 electrons, and dxy + dx²−y² − (dxz + dyz)/2 − dz² is −0.01, with z along the axis of Vzz. These counts move charge from anions to cations, so they compare only between sites with like neighbours, and to about 0.03 electron. A positive imbalance makes Vzz more positive, but uneven p orbitals, which aren't counted, often outweigh it.", "The gradient at Ir is less sure than the known error says.", "The gradient at Ni1 and Ni2 is less sure than the known error says. In our repeats of gradients over 0.3 × 10²¹ V/m² that passed our other checks, our DFT code's and VASP's sizes differed by over a quarter at 17 of 48 sites of Ni, against 4% of the sites of most other elements.", "At La1, La2, Ni1, Ni2, Si1, Si2 and Si3, a coarser mesh of k-points may change the gradient by up to a quarter, or by 0.04 × 10²¹ V/m² where it is small.", "Where the asymmetry is near 1, Vzz's sign and axis say little.", "The remaining notes are on the crystal's structure and ground state.", "The crystal lies 33 meV per atom above another structure of this formula, one from Alexandria in space group P-4m2."]}, "run_times": {"this_property": ["Our DFT code, r²SCAN single point with electric field gradients (10 atoms, 2,352 k-points): 62 s on 4 vCPUs (Intel Xeon).", "Our DFT code, r²SCAN single point with electric field gradients on a coarser k-mesh as a check (10 atoms, 1,152 k-points): 54 s on 4 vCPUs (Intel Xeon).", "Our DFT code, r²SCAN single point (10 atoms, 576 k-points): 38 s on 4 vCPUs (AMD EPYC).", "Together these used 10 vCPU-minutes."]}}